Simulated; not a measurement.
{"formula": "PdAu2Sn4", "space_group": "C2/m", "property": "optical response and colour of a metal", "method": {"name": "r²SCAN", "program": "dft", "known_error": "In our tests on 21 metals, its reflectance near 633 nm missed the measured one by 4 percentage points in the median, but by 19 to 28 in copper, TiN and AuAl₂, and in an earlier test by 38 in VN."}, "notes": ["The spectrum is that of independent particles, without local fields or spin–orbit coupling. The free electrons' damping isn't calculated, but taken as 0.1 eV. The transitions between bands are smeared by 0.1 eV, and their lifetimes, which would smooth peaks and dips, are left out.", "A reflectance is a flat surface's at normal incidence, and the colour is that of its mirror reflection in daylight. They and ε are means over polarisations. The film is free-standing and has that mean ε, and the sunlight is AM1.5G. The sphere is far smaller than the wavelength, and a value for a range is a mean over photon energy.", "r²SCAN puts the filled d bands of Au too high, so any transitions from them begin too low, in a true metal by some tenths of an eV.", "The lowest plasmon is taken as the first energy at which ε₁ rises through zero with an ε₂ under 2, or under 5 if that zero is sharp. The strongest peak of energy loss can lie far higher. Over 8 eV ε₁ often grazes zero, so the plasmon can be many eV wide, and another zero could have counted. Its energy hasn't been tested against measurement."], "values": {"unscreened_plasma_energy_of_free_electrons_eV": 6.18, "least_unscreened_plasma_energy_over_polarisations_eV": 4.75, "polarisation_of_plasmon_and_onset": "in the direction in which the crystal conducts best", "lowest_plasmon_eV": 13.07, "interband_onset_eV": null, "reflectance_percent": {"450 nm": 73, "550 nm": 72, "633 nm": 71, "650 nm": 71}, "permittivity_at_633_nm": {"ε1": -16, "ε2": 28}, "interband_ε2": {"0.5 eV": 78, "0.75 eV": 69, "1 eV": 51, "1.25 eV": 38, "1.5 eV": 31, "2 eV": 27, "3 eV": 11, "5 eV": 4.1}, "plasmonic_quality_−ε1/ε2_at_633_nm": 0.55, "colour_CIELAB": {"L*": 88, "a*": -1, "b*": 0, "C*": 1}, "sunlight_absorbed_by_an_opaque_piece_percent": 26, "daylight_through_a_10_nm_film_percent": 16, "width_of_hyperbolic_range_eV": 0.0, "absorption_of_a_small_sphere_in_water_um2_per_um3": {"400 to 700 nm": 11, "700 to 1350 nm": 3.1}, "mean_interband_ε2_from_800_to_2500_nm": 53}, "structure": {"cell": {"a": 12.945, "b": 4.21, "c": 6.879, "beta": 120.64}, "sites": [["Pd", "2a", 0, 0, 0], ["Au", "4i", 0.259, 0, 0.2744], ["Sn", "4i", 0.1046, 0, 0.4587], ["Sn", "4i", 0.3765, 0, 0.0349]], "relaxed_in": "r²SCAN", "starting_structure": "a calculated one from the Alexandria database"}, "ground_state": {"method": "r²SCAN", "program": "dft", "energy_above_hull_meV_per_atom": 0, "magnetic_order": "none"}, "notes_on_the_results": {"notes": ["The free electrons' plasma energy is 6.18 eV (7.3 along b, 6.2 at 16° from c and 4.8 at 47° from a). The plasmon is given for light polarised in the direction in which the crystal conducts best. With the transitions between bands, the lowest plasmon lies at 13.07 eV, where that polarisation's ε₁ rises through zero and ε₂, with the free electrons' part, is 1.2.", "For light polarised in the direction in which the crystal conducts best, the ε₂ of the transitions between bands is already over 1 at 0.3 eV, the lowest energy that is looked at, so no onset is given. A clear window, in which it stays under 1 just above the plasmon, is looked for only where the plasmon lies under 5 eV.", "At 633 nm, depending on the polarisation, the reflectance runs from 67 to 74%, a contrast of 8 points by the unrounded values.", "The absorption of a small sphere of it in water has no strong, clear peak between 0.5 and 5 eV, but rises to 126 μm² per μm³ by 5 eV. The sphere's plasmon needs ε₁ near −3.5 and a small ε₂.", "From 1.46 eV to 1.73 eV, ε₁ is negative for one polarisation and positive for another. But to count as hyperbolic it has to be larger in size than ε₂ in both, and no such range is 0.05 eV wide. Within that stretch it comes nearest at 1.60 eV, where ε is −27 + 28i at 10° from c and 1.7 + 35i nearly perpendicular to the bc plane."]}, "run_times": {"this_property": ["r²SCAN single point with independent-particle optics (7 atoms, 384 k-points, 109 bands, k·p interpolation between the k-points): 1.9 min on 4 vCPUs (AMD EPYC)."]}}